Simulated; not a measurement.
{"formula": "La8Cu7O19", "space_group": "C2/c", "property": "band gap", "method": {"name": "HSE06, without phonons or spin–orbit coupling", "program": "dft", "known_error": "In our tests HSE06 gave no result for about one crystal in 500."}, "notes": ["The remaining notes are on the crystal's structure and ground state.", "r²SCAN can choose the wrong magnetic order, or give one to a crystal that really has none."], "caution": "The crystal's structure or ground state is in some doubt; see the notes after the results.", "structure": {"cell": {"a": 13.846, "b": 3.76, "c": 34.525, "beta": 99.69}, "sites": [["La", "8f", 0.0531, 0.0063, 0.4233], ["La", "8f", 0.0635, 0.0302, 0.6824], ["La", "8f", 0.1822, 0.0235, 0.7884], ["La", "8f", 0.1989, 0.4542, 0.1066], ["Cu", "4e", 0, 0.4738, 0.25], ["Cu", "8f", 0.0873, 0.3712, 0.5228], ["Cu", "8f", 0.1202, 0.478, 0.3581], ["Cu", "8f", 0.2347, 0.495, 0.9692], ["O", "4e", 0, 0.9735, 0.25], ["O", "8f", 0.0455, 0.445, 0.1282], ["O", "8f", 0.0487, 0.4736, 0.97], ["O", "8f", 0.062, 0.4758, 0.3036], ["O", "8f", 0.1124, 0.0644, 0.5682], ["O", "8f", 0.1205, 0.0228, 0.8579], ["O", "8f", 0.1623, 0.4628, 0.2306], ["O", "8f", 0.1787, 0.4918, 0.4137], ["O", "8f", 0.2213, 0.0396, 0.6646], ["O", "8f", 0.2364, 0.4944, 0.5276]], "relaxed_in": "r²SCAN", "starting_structure": "a calculated one from the Materials Project"}, "values": {"band_gap_eV": null}, "ground_state": {"method": "r²SCAN", "program": "dft", "energy_above_hull_meV_per_atom": 31, "band_gap_eV": 0.54, "magnetic_order": "antiferromagnetic"}, "notes_on_the_results": {"notes": ["HSE06 gave no result. For this cell, the quick way to the hybrid's levels needs more memory than its run had here, and the other way might outlast the hours that it's given.", "The remaining notes are on the crystal's structure and ground state.", "Without a U, the gap in r²SCAN of a compound with moments on an open d shell can be several times too narrow."]}, "run_times": {"this_property": ["The DFT code, check of an input that wasn't run, unfinished: 22 s on 32 vCPUs (Intel Xeon)."]}}